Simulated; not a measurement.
{"material": "amorphous In₆₇Sn₃₃ oxide", "nominal_atomic_percent": {"In": 25.14, "O": 62.48, "Sn": 12.38}, "how_its_cells_were_made": "The learned potential PET-MAD-S 1.6 cooled 6 melts of about 100 atoms (starting temperature 3700 to 4100 K) at 81 to 91 K/ps, with its pressure corrected to DFT's, to 45% of their starting temperature, and then to 300 K in a few ps. VASP, in r²SCAN+rVV10 without spin, then relaxed each glass's atoms and volume at 0 K. Springs kept the hot anions from pairing. So fast a quench leaves more disorder than a real glass has, and the composition may really crystallise or unmix.", "cell": "Number 5 of 6. One cell's values scatter about the glass's.", "atoms_in_the_cell": {"In": 24, "O": 60, "Sn": 12}, "structure": {"method": "A learned potential's quench, last relaxed in r²SCAN+rVV10 by our DFT code.", "cubic_cell_side_angstrom": 10.752, "positions_angstrom": {"In": [[3.25, 6.96, 3.89], [5.57, 9.35, 8.9], [8.82, 0.78, 2.46], [0.3, 1.42, 7.74], [2.52, 3.86, 9.32], [0.31, 7.95, 5.4], [3.95, 0.93, 0.05], [8.04, 4.79, 4.03], [0.13, 2.44, 3.94], [0.5, 0.66, 0.24], [5.48, 4.76, 1.27], [5.63, 1.12, 3.38], [0.07, 8.4, 2.02], [5.7, 8.92, 1.82], [8.57, 9.88, 7.24], [2.88, 7.54, 0.46], [0.02, 6.85, 8.78], [8.02, 4.06, 8.65], [3.02, 6.7, 6.98], [2.12, 9.52, 8.53], [8.33, 8.93, 10.29], [0.23, 4.59, 6.39], [8.0, 7.02, 6.83], [8.32, 6.06, 0.77]], "O": [[4.33, 7.46, 8.35], [9.91, 7.1, 3.48], [6.63, 7.7, 9.74], [4.16, 5.09, 2.97], [4.8, 0.0, 7.41], [1.54, 7.81, 9.76], [1.42, 8.06, 7.16], [3.69, 9.7, 9.98], [1.59, 0.93, 3.88], [10.02, 6.37, 6.77], [1.82, 0.16, 6.89], [6.59, 3.51, 4.83], [8.57, 2.7, 10.21], [9.7, 7.63, 0.39], [4.49, 4.27, 8.6], [9.32, 9.63, 2.96], [1.44, 9.77, 1.29], [9.66, 5.16, 9.67], [9.92, 4.9, 1.68], [6.56, 0.73, 5.25], [1.43, 6.16, 4.88], [7.35, 7.64, 1.96], [9.34, 0.89, 6.68], [6.69, 8.81, 6.9], [4.03, 5.59, 5.58], [7.29, 4.81, 2.18], [9.13, 8.21, 8.41], [7.58, 10.55, 8.91], [9.14, 0.04, 0.43], [6.84, 4.99, 10.34], [1.61, 5.23, 7.94], [10.05, 4.44, 4.41], [10.41, 2.1, 1.7], [3.13, 1.87, 8.93], [3.94, 0.0, 4.57], [0.54, 2.59, 9.47], [0.4, 10.56, 9.13], [6.88, 5.55, 7.69], [6.49, 9.98, 0.29], [9.1, 8.72, 5.55], [2.26, 1.47, 1.17], [6.34, 9.31, 3.85], [5.65, 1.57, 9.82], [1.05, 2.63, 5.99], [4.39, 6.17, 0.13], [6.81, 2.53, 7.61], [4.4, 0.05, 1.99], [3.97, 8.18, 5.5], [1.53, 8.79, 3.86], [3.78, 8.28, 2.28], [8.87, 2.02, 4.15], [1.57, 3.85, 3.31], [1.64, 4.23, 0.45], [1.61, 6.74, 2.04], [4.02, 2.5, 3.53], [7.0, 1.5, 1.83], [9.12, 3.57, 6.86], [7.44, 6.6, 4.82], [4.34, 3.14, 0.73], [4.05, 2.61, 6.19]], "Sn": [[2.64, 10.18, 2.9], [5.53, 6.05, 9.14], [8.11, 8.21, 3.78], [5.32, 9.67, 5.69], [7.42, 1.06, 10.54], [10.35, 3.64, 0.18], [4.64, 4.01, 4.72], [2.67, 1.29, 5.55], [7.89, 2.14, 5.95], [4.91, 2.17, 8.02], [2.8, 3.27, 1.91], [0.45, 5.54, 3.12]]}}, "density": {"method": "The volume that VASP's r²SCAN+rVV10 gave after the learned potential's quench.", "known_error": "It was 4% from the measured density (root mean square) in 45 oxide glasses and dense films.", "g_per_cm3": 6.87}, "thermal_conductivity": {"method": "Calculated by the harmonic theory of Allen and Feldman, in r²SCAN+rVV10 without spin, by our plane-wave PAW DFT code. That relaxed the cell's atoms again at its volume, to 0.003 eV/Å, and found its force constants by perturbation theory, at 500 eV and Γ. They were interpolated to 4×4×4 wavevectors, with the long-ranged forces of the Born charges. A mode's diffusivity sums its couplings to the others by the heat flux, and we gave that sum's delta function a Gaussian's standard deviation of 1 meV, which is four spacings of the lower half of the modes. The modes have Bose–Einstein statistics, and the structure is frozen at every temperature. Anharmonicity, the long free paths of sound waves, any electrons' heat and a film's interfaces are left out.", "known_error": "It usually reads low, and it failed its check on films. For about 55 bulk oxide glasses at room temperature, it gave a median 0.8 of the measured value, and 0.65 to 1.1 for eight in ten. About a quarter of those were measured as diffusivities, which we multiplied by our own heat capacities. For 19 oxide and nitride films the median was 0.8 too, but that range was 0.5 to 1.6, and it predicted the changes between one laboratory's films no better than assuming none. In–Zn and In–Ga–Zn oxides read 0.45 to 0.75, and no oxide of Hf or Zr could be checked. Other temperatures are nearly unchecked, and the cold values can be much lower still, as Si₃N₄'s was at 100 K.", "cautions": ["Some of these results are doubtful; see the notes after them."], "at_300_k_w_per_m_k": 0.809, "along_x_y_and_z_at_300_k_w_per_m_k": [0.806, 0.808, 0.812], "by_temperature_w_per_m_k": {"100 K": 0.454, "150 K": 0.596, "200 K": 0.695, "250 K": 0.762, "300 K": 0.809, "400 K": 0.865, "500 K": 0.895, "600 K": 0.913}, "notes_on_the_results": {"cautions": ["In this cell, the Bragg reflections are near or over our limit for a glass, so there may be some crystalline order."]}}, "dielectric_response": {"method": "Perturbation theory in r²SCAN+rVV10 by our DFT code, on a shifted 2×2×2 mesh, with the ions' part from the harmonic modes at Γ. One soft mode can dominate that part in a cell.", "known_error": "These weren't themselves checked against measurements. In 356 oxide cells both constants were a median 2% above those of a method in VASP, whose static constant erred by about 25% against measured oxides. That one was 1.6 to 1.8 times too high for five of nine films with much La or Zr, and only 0.4 to 0.6 of the four highest measured constants, those of Nb₂O₅, SrTa₂O₆, LaLuO₃ and a bismuth borate.", "electronic_dielectric_constant": 4.45, "static_dielectric_constant": 16.6, "mean_born_charges_e": {"In": 3.32, "O": -2.16, "Sn": 4.13}}, "run_times": ["r²SCAN+rVV10 relaxation, perturbation theory with a field and Allen–Feldman sums in our DFT code (96 atoms): 592 s on 16 vCPUs (AMD EPYC)."]}